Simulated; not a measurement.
{"formula": "CoF2", "space_group": "P4_2/mnm", "property": "relaxed structure and ground state", "method": {"name": "PBEsol", "program": "VASP 6.6.1", "in_general": "The crystal is relaxed with density functional theory in VASP, a plane-wave PAW code, using PBEsol, a GGA functional, with spin. DFT starts from a learned potential's guess (PET-MAD or PET-OMat) where that lies near the starting structure, and from the starting structure too where the guess goes far. A few collinear magnetic orders are tried wherever a moment survives, and the relaxation keeps the starting symmetry unless such an order lowers it. All this is at 0 K, for perfectly ordered crystals, without zero-point energy, spin–orbit coupling, a Hubbard U or long-range dispersion forces. VASP gives the energies, forces and stresses, and our own optimiser moves the atoms and the cell, with the stress corrected for the finite cutoff."}, "values": {"volume_Å3_per_atom": 11.36, "density_g_per_cm3": 4.72, "formation_energy_eV_per_atom": -1.626, "band_gap_eV": 0.31, "least_direct_gap_eV": 0.38, "magnetic_order": "antiferromagnetic", "net_spin_moment_μB_per_formula_unit": 0.0, "largest_atomic_spin_moment_μB": 2.5}, "structure": {"cell": {"a": 4.623, "c": 3.189}, "sites": [["Co", "2a", 0, 0, 0], ["F", "4f", 0.3037, 0.3037, 0]], "relaxed_in": "PBEsol", "starting_structure": "a measured one from the Crystallography Open Database", "before_relaxation": {"space_group": "P4_2/mnm", "cell": {"a": 4.696, "c": 3.179}, "sites": [["Co", "2a", 0, 0, 0], ["F", "4f", 0.3034, 0.3034, 0]]}}, "measured": ["Measured at 293 K: a = 4.696 Å and c = 3.179 Å (O'Toole and Streltsov, Acta Crystallographica B, 2001; COD 2103614). The relaxed volume is 2.8% smaller. In the measured cell, the relaxed fractional coordinates put every atom within 0.01 Å of its measured place."], "notes_on_the_results": {"notes": ["Relaxed CoF₂: space group P4_2/mnm, 6 atoms in the primitive cell, 11.36 Å³ per atom, 4.72 g/cm³", "Neighbours: Co has 6 F (2 at 1.99 and 4 at 2.05 Å) [CoF₆ octahedron, angles 78 to 102°]. F has 3 Co (1 at 1.99 and 2 at 2.05 Å). The shortest Co–Co distance is 3.19 Å.", "Formation energy: −1.626 eV per atom, from ferromagnetic hcp Co (space group P6_3/mmc) and F₂ molecules.", "Magnetism: antiferromagnetic, with no net moment. Spins are opposed in all of the Co–Co pairs at 3.19 Å and in half at 3.64 Å. The spins form alternating (101) layers, 2.6 Å apart. The moments within atomic spheres, whose radii are about 0.4 of each atom's shortest bond and so grow with it, are Co ±2.50, F ±0.05 μB.", "This is the lowest state found from 12 collinear starts. On the structure relaxed from parallel spins, rougher runs with fewer k-points give the states these energies in meV per Co, by the share of Co–Co pairs that are opposed: all at 3.19 Å, half at 3.64 Å and 3/4 at 4.62 Å, −10.6; this order (all at 3.19 Å, half at 3.64 Å and half at 4.62 Å), −9.9; half at 3.19 Å, 3/4 at 3.64 Å and 1/4 at 4.62 Å, −9.5; all at 3.19 Å, half at 3.64 Å and all at 4.62 Å, −8.4; parallel, 0. With each relaxed and with the full k-points, this state lies 10.4 meV per Co below parallel spins. The order that is lowest in the list ends 0.9 meV per Co above this one. The list leaves out further states, from −8.0 up. In the list, the state at 0 is a metal.", "This order strains the crystal by up to 0.5% and shifts atoms by up to 0.02 Å, which is averaged out in the structure above.", "Band gap (PBEsol): 0.31 eV, indirect. The least direct gap is 0.38 eV. That is in the zone of the magnetic cell, which is twice as large as the crystal's primitive cell and folds its bands."]}, "run_times": {"this_calculation": ["VASP, PBEsol single point, 18 runs: from 9 s (6 atoms, 180 k-points, light settings) to 13 min (12 atoms, 512 k-points, spin-polarised) on 16 vCPUs, summing to 24 min.", "VASP, PBEsol single point, 5 runs (24 atoms, spin-polarised): from 97 s (50 k-points, light settings) to 25 min (256 k-points) on 32 vCPUs, summing to 35 min.", "The learned potential PET-OMat, finite-difference Hessian to precondition DFT's relaxation, 5 runs: from 12 s (6 atoms) to 16 s (24 atoms) on 4 vCPUs (AMD EPYC), summing to 66 s.", "VASP, PBEsol relaxation, 4 runs (spin-polarised): from 69 s (6 atoms, 300 k-points, 3 steps) to 37 min (12 atoms, 512 k-points, 3 steps) on 16 vCPUs, summing to 41 min.", "VASP, PBEsol relaxation (24 atoms, 32 k-points, spin-polarised, 3 steps): 12 min on 32 vCPUs (AMD EPYC).", "VASP, PBEsol single point with band energies (12 atoms, 512 k-points, bands at 241 k-points, spin-polarised): 16 min on 16 vCPUs (AMD EPYC).", "Together these used 47 vCPU-hours."]}}